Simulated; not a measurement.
{"formula": "MnCo2ZnC", "space_group": "P4/mmm", "property": "Bader charges", "method": {"name": "r²SCAN, with Bader's analysis of the density", "program": "our DFT code", "known_error": "In our tests on over 100 crystals, our DFT code's and VASP's mean charges of an element differed by 0.01 e in the median, and by about 0.3 e at most, in perchlorates, where our DFT code's match a calculation with all the electrons."}, "notes": ["A Bader charge is not an oxidation state: in a salt it's usually smaller, and in an alloy it also counts how the atoms share the space.", "Our own script averages the atoms' charges, and gives any maximum of the density on a bond between two like atoms of a non-metal or metalloid to those atoms.", "Electrons between the atoms, as in an electride, count as an atom's unless the density has a maximum there.", "The remaining notes are on the crystal's structure and ground state.", "r²SCAN puts the magnetic metals Cr, Fe and Co too low in energy beside many of their compounds, so one that has been made can seem unstable, most of all where that element is among its competing phases.", "r²SCAN can give a metal moments that are too large, or that the real one lacks, and can choose the wrong order."], "values": {"mean_charges_e": {"Mn": 0.81, "Co": 0.27, "Zn": 0.02, "C": -1.37}, "mean_basin_volumes_Å3": {"Mn": 10.4, "Co": 11.3, "Zn": 13.6, "C": 8.7}}, "structure": {"cell": {"a": 3.76, "c": 3.91}, "sites": [["Mn", "1a", 0, 0, 0], ["Co", "2e", 0, 0.5, 0.5], ["Zn", "1c", 0.5, 0.5, 0], ["C", "1b", 0, 0, 0.5]], "relaxed_in": "r²SCAN", "starting_structure": "a calculated one from the Alexandria database"}, "ground_state": {"method": "r²SCAN", "program": "our DFT code", "energy_above_hull_meV_per_atom": 131, "magnetic_order": "ferromagnetic"}, "run_times": {"this_property": ["Our DFT code, r²SCAN single point with Bader charges (5 atoms, 1,600 k-points, spin-polarised): 51 s on 4 vCPUs (AMD EPYC)."]}}